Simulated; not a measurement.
{"formula": "ZrMn6GaGe5", "space_group": "P-6m2", "property": "relaxed structure and formation energy", "method": {"name": "r²SCAN", "program": "dft", "known_error": "On magnetic metals in our tests, it missed measured formation enthalpies by 0.08 eV per atom and volumes by 2% on average. Its competing phases and elements may have used any of our builds. Put on one zero, their energies agreed within 0.13 meV per atom in nine of ten, but about one magnetic run in fifty ended in another state."}, "notes": ["A learned potential took the relaxation's first steps, and DFT finished it. No distortion of lower symmetry was looked for, except any that an order of spins or orbitals brings, so the crystal may be unstable against one.", "The hull is built from a list of measured and predicted phases of these elements, in the same method. Most of those were relaxed by a learned potential and then loosely by DFT, which in a few left the potential's cell as it was.", "In our tests the cohesive energies of 22 transition metals missed by 0.4 eV per atom on average, and a compound carries its elements' errors in proportion.", "The states at the Fermi level are averaged over about 0.1 eV.", "A label such as Ge1 counts that element's sites, in the structure's order.", "r²SCAN can give a metal moments that are too large, or that the real one lacks, and can choose the wrong order."], "structure": {"cell": {"a": 5.114, "c": 8.154}, "sites": [["Zr", "1a", 0, 0, 0], ["Mn", "6n", 0.5002, 0.4998, 0.2515], ["Ga", "1c", "1/3", "2/3", 0], ["Ge", "1d", "1/3", "2/3", 0.5], ["Ge", "1e", "2/3", "1/3", 0], ["Ge", "1f", "2/3", "1/3", 0.5], ["Ge", "2g", 0, 0, 0.3384]], "relaxed_in": "r²SCAN", "before_relaxation": {"source": "a calculated one, made by putting other elements into a structure from the Materials Project or the Crystallography Open Database and relaxing it with the learned potential PET-OMat", "space_group": "P-6m2", "cell": {"a": 5.107, "c": 8.141}, "sites": [["Zr", "1a", 0, 0, 0], ["Mn", "6n", 0.5002, 0.4998, 0.2514], ["Ga", "1c", "1/3", "2/3", 0], ["Ge", "1d", "1/3", "2/3", 0.5], ["Ge", "1e", "2/3", "1/3", 0], ["Ge", "1f", "2/3", "1/3", 0.5], ["Ge", "2g", 0, 0, 0.3398]]}}, "values": {"formation_energy_eV_per_atom": -0.272, "energy_above_hull_meV_per_atom": 27, "cohesive_energy_eV_per_atom": 3.91, "band_gap_eV": 0.0, "states_at_fermi_level_per_eV_per_atom": 0.23, "unenhanced_sommerfeld_coefficient_mJ_per_K2_per_mol_of_atoms": 0.55, "density_g_per_cm3": 7.68, "volume_Å3_per_atom": 14.2, "magnetic_order": "antiferromagnetic", "kind_of_order_is_decided_in_this_method": true, "net_moment_μB_per_formula_unit": 0.0, "dimensions_of_bonding": 3, "is_polar": false, "nearest_neighbours_Å": {"Mn–Ge": 2.51, "Mn–Ga": 2.53, "Ge–Ge": 2.64, "Zr–Ge": 2.76}, "neighbours": {"Zr": "5 Ge (2 at 2.76 and 3 at 2.95 Å), 3 Ga at 2.95 Å and 12 Mn at 3.28 Å", "Mn": "5 Ge (2 at 2.51, 1 at 2.53 and 2 at 2.65 Å), 1 Ga at 2.53 Å, 4 Mn (2 at 2.55 and 2 at 2.56 Å) and 2 Zr at 3.28 Å [distorted icosahedron]", "Ga": "6 Mn at 2.53 Å, 3 Zr at 2.95 Å and 3 Ge at 2.95 Å", "Ge1 and Ge3": "6 Mn at 2.51 Å and 3 Ge at 2.95 Å", "Ge2": "6 Mn at 2.53 Å, 3 Zr at 2.95 Å and 3 Ga at 2.95 Å", "Ge4": "1 Ge at 2.64 Å, 6 Mn at 2.65 Å and 1 Zr at 2.76 Å"}, "lowest_mixture_of_other_formulas": [{"formula": "Mn5Ge3", "space_group": "P6_3/mcm", "share_of_atoms": 0.615, "formation_energy_eV_per_atom": -0.193, "structure_is_from": "the Materials Project"}, {"formula": "ZrGe2", "space_group": "Cmcm", "share_of_atoms": 0.231, "formation_energy_eV_per_atom": -0.625, "structure_is_from": "the Materials Project"}, {"formula": "MnGa", "space_group": "P4/mmm", "share_of_atoms": 0.154, "formation_energy_eV_per_atom": -0.236, "structure_is_from": "the Materials Project"}], "energy_above_that_mixture_meV_per_atom": 27}, "notes_on_the_results": {"notes": ["The formation energy is relative to ω-Zr (lower in r²SCAN than its usual form), antiferromagnetic δ-Mn (lower in r²SCAN than its usual form), α-Ga and diamond Ge.", "Another structure of this formula, one built by analogy with a form of ScMn₆GaGe₅, in space group P-6m2 too but with its atoms arranged differently, lies 15 meV per atom below the crystal. That structure has a formation energy of −0.287 eV per atom and 14.2 Å³ per atom, and is listed with 13 atoms in its primitive cell. On its own mesh of k-points, that structure's gap is zero in r²SCAN."]}, "run_times": {"relaxation_and_ground_state": ["r²SCAN single point, 4 runs (13 atoms, spin-polarised): from 56 s (75 k-points) to 1.8 min (196 k-points, light settings) on 4 vCPUs (Intel Xeon), summing to 5.5 min.", "r²SCAN relaxation (13 atoms, 320 k-points, spin-polarised, 6 steps): 57 s on 4 vCPUs (Intel Xeon 6975P-C).", "r²SCAN single point, 7 runs (13 atoms, light settings): from 20 s (245 k-points) to 72 s (196 k-points, spin-polarised) on 4 vCPUs (Intel Xeon), summing to 4.6 min.", "r²SCAN single point, 17 runs (spin-polarised): from 13 s (26 atoms, 147 k-points, light settings) to 38 s (26 atoms, 224 k-points) on 16 vCPUs, summing to 6.5 min.", "r²SCAN single point (13 atoms, 600 k-points, spin-polarised): 84 s on 4 vCPUs (Intel Xeon 6975P-C).", "r²SCAN relaxation, 3 runs (spin-polarised): from 48 s (13 atoms, 320 k-points, 7 steps) to 2.0 min (26 atoms, 108 k-points, 7 steps) on 16 vCPUs, summing to 3.8 min.", "r²SCAN single point with band energies (26 atoms, 300 k-points, bands at 78 k-points, spin-polarised): 88 s on 16 vCPUs (Intel Xeon).", "Together these used 4.0 vCPU-hours."]}}